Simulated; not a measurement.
{"pair": "Sc–Hg", "atomic_numbers": [21, 80], "series": ["Short-range repulsion between Sc and another atom", "Short-range repulsion between Hg and another atom"], "about": "The energy of two neutral atoms as they're pushed together, over that of the separate atoms in the same method. It sets how an ion scatters and slows in plasma etching, sputtering and implantation. Each value is that of the lowest electronic state found with the nuclei at rest. A real collision can be too fast to stay in that state, and can eject electrons, and in a solid the neighbours change the last few eV.", "method": "All-electron calculations in PySCF, spin-unrestricted, with scalar relativity (spin-free X2C), Gaussian nuclei, density fitting and no spin–orbit coupling. The basis is Dyall's uncontracted all-electron triple-zeta one, to which we added even-tempered diffuse functions, and d and f functions in its gaps. It has no counterpoise correction. Of the functionals, r²SCAN is the main one, and only ωB97M-V has a term for dispersion.", "search": "At each distance r²SCAN searched the spins and the numbers of filled σ, π, δ and φ orbitals, in the like double-zeta basis, with real orbitals and the symmetry C2v. It moved one electron at a time, tried the neighbouring distances' configurations and orbitals, and tried opposite spins on the two atoms. The other methods ranked up to twelve of its configurations within 2 eV of its lowest, in that basis. Its own lowest few and each of theirs were then run in the triple-zeta basis, where each method gives its lowest. They all start from r²SCAN's orbitals, so they can miss a state that it puts higher or lacks, as where Hartree–Fock would part the two spins further, or slide into another of the same symmetry. No solution's stability was tested, so one may be a saddle point, and too high. For each free atom, up to eight within 2 eV were run in every method. A d-block atom was also run from every high-spin filling of its s and d orbitals, and of their hybrids. Under about 100 eV, Hartree–Fock then made a like search of its own for the pair, and gives the lower of its two results. MP2 and CCSD(T) weren't run on that search's states.", "correlated_methods": "CCSD(T) is unrestricted MP2 in the triple-zeta basis, plus the difference between CCSD(T) and MP2 in the double-zeta one, without its highest empty orbitals. For the pair it's the lowest over the configurations that are lowest in r²SCAN, ωB97M-V or MP2. A run with an amplitude over 0.6 has broken down, and isn't counted, for the pair or for an atom. CCSD(T) also needs the same Hartree–Fock determinant in both bases. So under 100 eV it isn't given where a jump in the difference between their MP2 correlation energies suggests otherwise, as at about 0.2% of points. MP2 and CCSD(T) correlate the outer 21 of the 101 electrons, and are given only at distances where a gap still lies between those and the rest. In MP2 tests of four heavy pairs that freeze shallow shells, that raised the repulsion by up to 4% at 20 to 110 eV, and by up to 16% at a few eV.", "formulas": "ZBL, Kr–C and Molière aren't calculations of this pair. They're the general screened Coulomb formulas that simulators of sputtering and implantation use, with the last two on Firsov's screening length, as in SDTrimSP's manual (Mutzke et al., report IPP 2019-02).", "numerical_checks": "A sample of 89 pairs was searched again, about twice as widely. Atoms with open d shells are the hardest to search, and there is one such atom in 39 of those pairs, and two in 14. Of the sample's 1845 distances, the second search was over 0.05 eV lower at 5 (at worst by 0.08 eV, for Mg–La at 2.2 Å, or 4% of its energy of 2.11 eV), and the first at 4 (at worst by 0.12 eV, for Br–Zr at 2 Å, or 7.1% of its energy of -1.67 eV). At 24 test geometries of 12 pairs, a much finer grid, exact integrals on the same density, and dropping fewer nearly dependent functions each moved r²SCAN's repulsion by at most 0.004 eV, and at most 0.7%.", "lab_check": "This sort of pair hasn't been checked against measurements, which we have only for pairs of noble gases. Pairs of noble gases missed our check against 26 curves of 14 pairs, which were fitted to the scattering of fast beams between 1954 and 1974, and mostly come from one review (Leonas, Sov. Phys. Usp. 15, 266 (1973)). At the middles of those curves, from 0.4 to 78 eV, r²SCAN's closest approach is off by a mean 5.4% (the mark was 5%, the signed mean is +3.7% and the worst 13%), CCSD(T)'s by 5.4% and the ZBL formula's by 9.7%. In its changes between pairs, of a mean 0.61 Å, r²SCAN is off by 21% (the mark was a third), with the right sign in 219 of the 222 over 0.1 Å.", "free_atoms_in_r²SCAN": {"Sc": {"spin": 1, "highest_filled_level_eV": -3.69}, "Hg": {"spin": 0, "highest_filled_level_eV": -7.01}}, "energies_eV": [{"distance_Å": 0.3, "r²SCAN": 9496.4, "LDA": 9475.7, "PBE0": 9492.2, "ωB97M-V": 9496.9, "Hartree–Fock": 9506.6, "ZBL": 10193.1, "Kr–C": 9403.9, "Molière": 10048.9}, {"distance_Å": 0.35, "r²SCAN": 6374.1, "LDA": 6355.7, "PBE0": 6370.6, "ωB97M-V": 6374.6, "Hartree–Fock": 6385.2, "ZBL": 6823.1, "Kr–C": 6265.4, "Molière": 7012.0}, {"distance_Å": 0.4, "r²SCAN": 4383.9, "LDA": 4368.9, "PBE0": 4381.6, "ωB97M-V": 4384.7, "Hartree–Fock": 4394.1, "ZBL": 4727.5, "Kr–C": 4311.5, "Molière": 5043.9}, {"distance_Å": 0.45, "r²SCAN": 3095.3, "LDA": 3082.9, "PBE0": 3093.7, "ωB97M-V": 3096.4, "Hartree–Fock": 3103.9, "ZBL": 3367.1, "Kr–C": 3045.5, "Molière": 3707.4}, {"distance_Å": 0.5, "r²SCAN": 2249.4, "LDA": 2238.8, "PBE0": 2248.4, "ωB97M-V": 2251.0, "Hartree–Fock": 2256.8, "ZBL": 2452.6, "Kr–C": 2198.4, "Molière": 2768.7}, {"distance_Å": 0.6, "r²SCAN": 1264.2, "LDA": 1256.3, "PBE0": 1263.6, "ωB97M-V": 1265.9, "Hartree–Fock": 1270.9, "ZBL": 1371.1, "Kr–C": 1206.5, "Molière": 1596.9}, {"distance_Å": 0.7, "r²SCAN": 729.9, "LDA": 723.6, "PBE0": 729.3, "ωB97M-V": 731.0, "Hartree–Fock": 735.2, "ZBL": 807.9, "Kr–C": 698.2, "Molière": 950.2}, {"distance_Å": 0.8, "r²SCAN": 433.2, "LDA": 428.6, "PBE0": 433.0, "ωB97M-V": 434.4, "Hartree–Fock": 437.8, "ZBL": 495.0, "Kr–C": 419.9, "Molière": 577.7}, {"distance_Å": 0.9, "r²SCAN": 267.5, "LDA": 263.9, "PBE0": 267.5, "ωB97M-V": 268.6, "Hartree–Fock": 271.8, "ZBL": 312.7, "Kr–C": 259.8, "Molière": 357.0}, {"distance_Å": 1.0, "r²SCAN": 170.6, "LDA": 167.6, "PBE0": 170.7, "ωB97M-V": 171.8, "Hartree–Fock": 174.9, "ZBL": 202.6, "Kr–C": 164.2, "Molière": 223.3}, {"distance_Å": 1.1, "r²SCAN": 111.2, "LDA": 108.8, "PBE0": 111.5, "ωB97M-V": 112.5, "Hartree–Fock": 115.5, "MP2": 112.7, "CCSD(T)": 113.8, "ZBL": 134.2, "Kr–C": 105.4, "Molière": 141.1}, {"distance_Å": 1.2, "r²SCAN": 73.72, "LDA": 71.63, "PBE0": 74.13, "ωB97M-V": 74.95, "Hartree–Fock": 77.87, "MP2": 75.08, "CCSD(T)": 76.16, "ZBL": 90.68, "Kr–C": 68.5, "Molière": 89.95}, {"distance_Å": 1.3, "r²SCAN": 49.57, "LDA": 47.78, "PBE0": 50.06, "ωB97M-V": 50.77, "Hartree–Fock": 53.55, "MP2": 50.77, "CCSD(T)": 51.84, "ZBL": 62.37, "Kr–C": 44.94, "Molière": 57.72}, {"distance_Å": 1.4, "r²SCAN": 33.81, "LDA": 32.28, "PBE0": 34.36, "ωB97M-V": 34.98, "Hartree–Fock": 37.57, "MP2": 34.7, "CCSD(T)": 35.91, "ZBL": 43.6, "Kr–C": 29.7, "Molière": 37.26}, {"distance_Å": 1.5, "r²SCAN": 23.39, "LDA": 21.85, "PBE0": 23.97, "ωB97M-V": 24.51, "Hartree–Fock": 26.8, "MP2": 24.01, "CCSD(T)": 25.11, "ZBL": 30.93, "Kr–C": 19.75, "Molière": 24.18}, {"distance_Å": 1.6, "r²SCAN": 16.13, "LDA": 14.71, "PBE0": 16.69, "ωB97M-V": 17.25, "Hartree–Fock": 19.25, "MP2": 16.78, "CCSD(T)": 17.73, "ZBL": 22.25, "Kr–C": 13.21, "Molière": 15.76}, {"distance_Å": 1.8, "r²SCAN": 7.569, "LDA": 6.485, "PBE0": 8.112, "ωB97M-V": 8.65, "Hartree–Fock": 10.25, "MP2": 8.339, "CCSD(T)": 8.991, "ZBL": 11.92, "Kr–C": 5.976, "Molière": 6.771}, {"distance_Å": 2.0, "r²SCAN": 3.378, "LDA": 2.576, "PBE0": 3.876, "ωB97M-V": 4.394, "Hartree–Fock": 5.595, "MP2": 4.213, "CCSD(T)": 4.643, "ZBL": 6.647, "Kr–C": 2.74, "Molière": 2.945}, {"distance_Å": 2.2, "r²SCAN": 1.335, "LDA": 0.756, "PBE0": 1.795, "ωB97M-V": 2.255, "Hartree–Fock": 3.102, "MP2": 2.144, "CCSD(T)": 2.254, "ZBL": 3.82, "Kr–C": 1.27, "Molière": 1.294}, {"distance_Å": 2.4, "r²SCAN": 0.391, "LDA": -0.015, "PBE0": 0.828, "ωB97M-V": 1.079, "Hartree–Fock": 1.838, "MP2": 1.023, "CCSD(T)": 1.062, "ZBL": 2.248, "Kr–C": 0.593, "Molière": 0.573}, {"distance_Å": 2.6, "r²SCAN": 0.014, "LDA": -0.309, "PBE0": 0.318, "ωB97M-V": 0.471, "Hartree–Fock": 1.171, "MP2": 0.358, "CCSD(T)": 0.446, "ZBL": 1.346, "Kr–C": 0.279, "Molière": 0.256}, {"distance_Å": 2.8, "r²SCAN": -0.147, "LDA": -0.442, "PBE0": 0.04, "ωB97M-V": 0.163, "Hartree–Fock": 0.7, "MP2": 0.072, "CCSD(T)": 0.156, "ZBL": 0.817, "Kr–C": 0.132, "Molière": 0.115}], "closest_approach": {"about": "The turning point of a head-on collision with that energy in the centre-of-mass frame, by interpolating each method's energies.", "values": [{"energy_eV": 1, "distance_Å": {"r²SCAN": 2.254, "LDA": 2.161, "PBE0": 2.354, "ωB97M-V": 2.419, "Hartree–Fock": 2.664, "MP2": 2.405, "CCSD(T)": 2.415, "ZBL": 2.719, "Kr–C": 2.263, "Molière": 2.263}, "formulas'_errors_in_%_of_r²SCAN's_distance": {"ZBL": 20.6, "Kr–C": 0.4, "Molière": 0.4}, "of_the_methods_but_Hartree–Fock": {"spread_in_%_of_r²SCAN's_distance": 11.5, "against_ZBL": "all stop the atoms closer together"}}, {"energy_eV": 3, "distance_Å": {"r²SCAN": 2.028, "LDA": 1.969, "PBE0": 2.067, "ωB97M-V": 2.116, "Hartree–Fock": 2.212, "MP2": 2.102, "CCSD(T)": 2.122, "ZBL": 2.29, "Kr–C": 1.977, "Molière": 1.996}, "formulas'_errors_in_%_of_r²SCAN's_distance": {"ZBL": 13.0, "Kr–C": -2.5, "Molière": -1.6}, "of_the_methods_but_Hartree–Fock": {"spread_in_%_of_r²SCAN's_distance": 7.5, "against_ZBL": "all stop the atoms closer together"}}, {"energy_eV": 10, "distance_Å": {"r²SCAN": 1.727, "LDA": 1.696, "PBE0": 1.742, "ωB97M-V": 1.758, "Hartree–Fock": 1.808, "MP2": 1.747, "CCSD(T)": 1.768, "ZBL": 1.859, "Kr–C": 1.67, "Molière": 1.707}, "formulas'_errors_in_%_of_r²SCAN's_distance": {"ZBL": 7.6, "Kr–C": -3.3, "Molière": -1.2}, "of_the_methods_but_Hartree–Fock": {"spread_in_%_of_r²SCAN's_distance": 4.2, "against_ZBL": "all stop the atoms closer together"}}, {"energy_eV": 30, "distance_Å": {"r²SCAN": 1.432, "LDA": 1.419, "PBE0": 1.437, "ωB97M-V": 1.443, "Hartree–Fock": 1.466, "MP2": 1.439, "CCSD(T)": 1.45, "ZBL": 1.509, "Kr–C": 1.398, "Molière": 1.45}, "formulas'_errors_in_%_of_r²SCAN's_distance": {"ZBL": 5.4, "Kr–C": -2.4, "Molière": 1.2}, "of_the_methods_but_Hartree–Fock": {"spread_in_%_of_r²SCAN's_distance": 2.2, "against_ZBL": "all stop the atoms closer together"}}, {"energy_eV": 100, "distance_Å": {"r²SCAN": 1.126, "LDA": 1.12, "PBE0": 1.126, "ωB97M-V": 1.129, "Hartree–Fock": 1.136, "MP2": 1.129, "CCSD(T)": 1.132, "ZBL": 1.175, "Kr–C": 1.112, "Molière": 1.176}, "formulas'_errors_in_%_of_r²SCAN's_distance": {"ZBL": 4.4, "Kr–C": -1.2, "Molière": 4.5}, "of_the_methods_but_Hartree–Fock": {"spread_in_%_of_r²SCAN's_distance": 1.1, "against_ZBL": "all stop the atoms closer together"}}, {"energy_eV": 300, "distance_Å": {"r²SCAN": 0.876, "LDA": 0.873, "PBE0": 0.875, "ωB97M-V": 0.876, "Hartree–Fock": 0.879, "ZBL": 0.909, "Kr–C": 0.87, "Molière": 0.937}, "formulas'_errors_in_%_of_r²SCAN's_distance": {"ZBL": 3.9, "Kr–C": -0.7, "Molière": 7.0}, "of_the_methods_but_Hartree–Fock": {"spread_in_%_of_r²SCAN's_distance": 0.4, "against_ZBL": "all stop the atoms closer together"}}, {"energy_eV": 1000, "distance_Å": {"r²SCAN": 0.642, "LDA": 0.641, "PBE0": 0.642, "ωB97M-V": 0.642, "Hartree–Fock": 0.643, "ZBL": 0.659, "Kr–C": 0.633, "Molière": 0.69}, "formulas'_errors_in_%_of_r²SCAN's_distance": {"ZBL": 2.6, "Kr–C": -1.4, "Molière": 7.5}, "of_the_methods_but_Hartree–Fock": {"spread_in_%_of_r²SCAN's_distance": 0.2, "against_ZBL": "all stop the atoms closer together"}}, {"energy_eV": 3000, "distance_Å": {"r²SCAN": 0.4547, "LDA": 0.4541, "PBE0": 0.4546, "ωB97M-V": 0.4548, "Hartree–Fock": 0.4552, "ZBL": 0.4678, "Kr–C": 0.4522, "Molière": 0.486}, "formulas'_errors_in_%_of_r²SCAN's_distance": {"ZBL": 2.9, "Kr–C": -0.5, "Molière": 6.9}, "of_the_methods_but_Hartree–Fock": {"spread_in_%_of_r²SCAN's_distance": 0.1, "against_ZBL": "all stop the atoms closer together"}}]}, "momentum_transfer_cross_section": {"about": "The classical scattering integral of 1 − cos θ over the impact area, at that energy in the centre-of-mass frame, by our own quadrature. A calculated curve counts only where it's positive, so the pair's attraction is left out. The nuclear stopping is the energy that the moving atom loses to one at rest, integrated over the impact area, and so is that area times half its loss in a head-on collision. It's for the elements' mean masses, and leaves out electronic stopping.", "values": [{"energy_eV": 100, "area_Å²": {"r²SCAN": 4.62, "LDA": 4.57, "PBE0": 4.63, "ωB97M-V": 4.65, "MP2": 4.65, "CCSD(T)": 4.68, "ZBL": 5.04, "Kr–C": 4.47, "Molière": 4.93}, "formulas'_errors_in_%_of_r²SCAN's_area": {"ZBL": 8.9, "Kr–C": -3.4, "Molière": 6.6}, "nuclear_stopping": {"Sc on Hg": {"energy_in_the_laboratory_eV": 122, "eV_Å²": {"r²SCAN": 169.0, "ZBL": 184.0}}, "Hg on Sc": {"energy_in_the_laboratory_eV": 546, "eV_Å²": {"r²SCAN": 756.0, "ZBL": 823.0}}}}, {"energy_eV": 300, "area_Å²": {"r²SCAN": 2.86, "LDA": 2.84, "PBE0": 2.86, "ωB97M-V": 2.86, "ZBL": 3.09, "Kr–C": 2.81, "Molière": 3.22}, "formulas'_errors_in_%_of_r²SCAN's_area": {"ZBL": 8.0, "Kr–C": -1.6, "Molière": 12.7}, "nuclear_stopping": {"Sc on Hg": {"energy_in_the_laboratory_eV": 367, "eV_Å²": {"r²SCAN": 314.0, "ZBL": 339.0}}, "Hg on Sc": {"energy_in_the_laboratory_eV": 1639, "eV_Å²": {"r²SCAN": 1400.0, "ZBL": 1510.0}}}}, {"energy_eV": 1000, "area_Å²": {"r²SCAN": 1.58, "LDA": 1.57, "PBE0": 1.58, "ωB97M-V": 1.58, "ZBL": 1.68, "Kr–C": 1.55, "Molière": 1.83}, "formulas'_errors_in_%_of_r²SCAN's_area": {"ZBL": 6.2, "Kr–C": -2.0, "Molière": 15.9}, "nuclear_stopping": {"Sc on Hg": {"energy_in_the_laboratory_eV": 1224, "eV_Å²": {"r²SCAN": 579.0, "ZBL": 615.0}}, "Hg on Sc": {"energy_in_the_laboratory_eV": 5462, "eV_Å²": {"r²SCAN": 2580.0, "ZBL": 2740.0}}}}, {"energy_eV": 3000, "area_Å²": {"r²SCAN": 0.838, "LDA": 0.836, "PBE0": 0.838, "ωB97M-V": 0.838, "ZBL": 0.883, "Kr–C": 0.822, "Molière": 0.969}, "formulas'_errors_in_%_of_r²SCAN's_area": {"ZBL": 5.4, "Kr–C": -1.9, "Molière": 15.6}, "nuclear_stopping": {"Sc on Hg": {"energy_in_the_laboratory_eV": 3672, "eV_Å²": {"r²SCAN": 921.0, "ZBL": 970.0}}, "Hg on Sc": {"energy_in_the_laboratory_eV": 16386, "eV_Å²": {"r²SCAN": 4110.0, "ZBL": 4330.0}}}}]}, "electronic_states": {"about": "In r²SCAN. The screening is the energy as a share of the bare nuclei's repulsion. The spin is the excess of electrons with one spin over those with the other, or 2S. Where S² is well over S(S + 1), the determinant mixes several spin states, and its spin needn't be the true ground state's. Other methods' spins are given where their lowest configuration's differs. A dipole is positive if the second atom's end is. The next configuration's energy is over the lowest's, and is given only where one that was run lies within 1 eV. It has to differ in its numbers of σ, π, δ or φ electrons, or of doubly filled orbitals.", "values": [{"distance_Å": 0.3, "screening": 0.118, "electrons": "35 σ, 42 π, 20 δ, 4 φ", "spin": 3, "S²": 3.76, "highest_filled_level_eV": -4.16, "dipole_D": 0.07, "spin_in_other_methods": {"ωB97M-V": 1, "Hartree–Fock": 1}, "next_configuration_eV": 0.36, "starts_tried": 14}, {"distance_Å": 0.35, "screening": 0.0922, "electrons": "36 σ, 41 π, 20 δ, 4 φ", "spin": 1, "S²": 0.75, "highest_filled_level_eV": -4.73, "dipole_D": 2.52, "next_configuration_eV": 0.28, "starts_tried": 15}, {"distance_Å": 0.4, "screening": 0.0725, "electrons": "36 σ, 41 π, 20 δ, 4 φ", "spin": 1, "S²": 0.76, "highest_filled_level_eV": -2.78, "dipole_D": 0.04, "starts_tried": 14}, {"distance_Å": 0.45, "screening": 0.0576, "electrons": "36 σ, 41 π, 20 δ, 4 φ", "spin": 1, "S²": 0.77, "highest_filled_level_eV": -2.27, "dipole_D": -2.01, "next_configuration_eV": 0.17, "starts_tried": 22}, {"distance_Å": 0.5, "screening": 0.0465, "electrons": "36 σ, 42 π, 19 δ, 4 φ", "spin": 3, "S²": 3.76, "highest_filled_level_eV": -3.13, "dipole_D": -1.95, "spin_in_other_methods": {"LDA": 1}, "next_configuration_eV": 0.16, "starts_tried": 19}, {"distance_Å": 0.6, "screening": 0.0314, "electrons": "37 σ, 42 π, 18 δ, 4 φ", "spin": 5, "S²": 8.75, "highest_filled_level_eV": -3.79, "dipole_D": -4.13, "next_configuration_eV": 0.94, "starts_tried": 23}, {"distance_Å": 0.7, "screening": 0.0211, "electrons": "38 σ, 42 π, 17 δ, 4 φ", "spin": 3, "S²": 3.77, "highest_filled_level_eV": -3.85, "dipole_D": -3.17, "next_configuration_eV": 0.81, "starts_tried": 21}, {"distance_Å": 0.8, "screening": 0.0143, "electrons": "38 σ, 42 π, 17 δ, 4 φ", "spin": 3, "S²": 3.77, "highest_filled_level_eV": -2.97, "dipole_D": -2.72, "starts_tried": 20}, {"distance_Å": 0.9, "screening": 0.00995, "electrons": "38 σ, 42 π, 17 δ, 4 φ", "spin": 3, "S²": 3.77, "highest_filled_level_eV": -2.55, "dipole_D": -2.89, "next_configuration_eV": 0.56, "starts_tried": 18}, {"distance_Å": 1.0, "screening": 0.00705, "electrons": "38 σ, 42 π, 17 δ, 4 φ", "spin": 3, "S²": 3.77, "highest_filled_level_eV": -2.6, "dipole_D": -3.45, "next_configuration_eV": 0.55, "starts_tried": 18}, {"distance_Å": 1.1, "screening": 0.00506, "electrons": "38 σ, 42 π, 17 δ, 4 φ", "spin": 3, "S²": 3.77, "highest_filled_level_eV": -2.84, "dipole_D": -4.18, "next_configuration_eV": 0.79, "starts_tried": 18}, {"distance_Å": 1.2, "screening": 0.00366, "electrons": "38 σ, 42 π, 17 δ, 4 φ", "spin": 3, "S²": 3.76, "highest_filled_level_eV": -3.09, "dipole_D": -4.87, "next_configuration_eV": 0.81, "starts_tried": 23}, {"distance_Å": 1.3, "screening": 0.00266, "electrons": "38 σ, 42 π, 17 δ, 4 φ", "spin": 3, "S²": 3.76, "highest_filled_level_eV": -3.25, "dipole_D": -5.46, "next_configuration_eV": 0.6, "starts_tried": 24}, {"distance_Å": 1.4, "screening": 0.00196, "electrons": "38 σ, 42 π, 17 δ, 4 φ", "spin": 3, "S²": 3.76, "highest_filled_level_eV": -3.27, "dipole_D": -5.95, "next_configuration_eV": 0.34, "starts_tried": 25}, {"distance_Å": 1.5, "screening": 0.00145, "electrons": "38 σ, 42 π, 17 δ, 4 φ", "spin": 3, "S²": 3.76, "highest_filled_level_eV": -3.16, "dipole_D": -6.34, "next_configuration_eV": 0.04, "starts_tried": 22}, {"distance_Å": 1.6, "screening": 0.00107, "electrons": "39 σ, 42 π, 16 δ, 4 φ", "spin": 3, "S²": 3.76, "highest_filled_level_eV": -4.03, "dipole_D": -2.73, "next_configuration_eV": 0.13, "starts_tried": 21}, {"distance_Å": 1.8, "screening": 0.000563, "electrons": "39 σ, 42 π, 16 δ, 4 φ", "spin": 3, "S²": 3.76, "highest_filled_level_eV": -3.74, "dipole_D": -2.24, "next_configuration_eV": 0.28, "starts_tried": 19}, {"distance_Å": 2.0, "screening": 0.000279, "electrons": "39 σ, 42 π, 16 δ, 4 φ", "spin": 3, "S²": 3.76, "highest_filled_level_eV": -3.58, "dipole_D": -1.78, "next_configuration_eV": 0.33, "starts_tried": 20}, {"distance_Å": 2.2, "screening": 0.000121, "electrons": "39 σ, 42 π, 16 δ, 4 φ", "spin": 3, "S²": 3.76, "highest_filled_level_eV": -3.43, "dipole_D": -1.56, "spin_in_other_methods": {"ωB97M-V": 1, "MP2": 1, "CCSD(T)": 1}, "next_configuration_eV": 0.27, "starts_tried": 17}, {"distance_Å": 2.4, "screening": 3.88e-05, "electrons": "39 σ, 42 π, 16 δ, 4 φ", "spin": 3, "S²": 3.76, "highest_filled_level_eV": -3.28, "dipole_D": -1.52, "spin_in_other_methods": {"ωB97M-V": 1, "MP2": 1, "CCSD(T)": 1}, "next_configuration_eV": 0.18, "starts_tried": 23}, {"distance_Å": 2.6, "screening": 1.48e-06, "electrons": "39 σ, 42 π, 16 δ, 4 φ", "spin": 3, "S²": 3.76, "highest_filled_level_eV": -3.12, "dipole_D": -1.55, "spin_in_other_methods": {"LDA": 1, "PBE0": 1, "ωB97M-V": 1, "Hartree–Fock": 1, "MP2": 1, "CCSD(T)": 1}, "next_configuration_eV": 0.05, "starts_tried": 24}, {"distance_Å": 2.8, "screening": -1.71e-05, "electrons": "40 σ, 41 π, 16 δ, 4 φ", "spin": 1, "S²": 1.33, "highest_filled_level_eV": -3.7, "dipole_D": 0.24, "next_configuration_eV": 0.07, "starts_tried": 19}]}, "convergence_with_the_basis": [{"distance_Å": 0.45, "r²SCAN_eV": {"double_zeta": 3134.3, "triple_zeta": 3095.3, "quadruple_zeta": 3091.9}, "triple_over_quadruple_in_%": 0.1}, {"distance_Å": 0.9, "r²SCAN_eV": {"double_zeta": 275.5, "triple_zeta": 267.5, "quadruple_zeta": 266.2}, "triple_over_quadruple_in_%": 0.5}, {"distance_Å": 1.4, "r²SCAN_eV": {"double_zeta": 35.22, "triple_zeta": 33.81, "quadruple_zeta": 33.63}, "triple_over_quadruple_in_%": 0.5}, {"distance_Å": 2.0, "r²SCAN_eV": {"double_zeta": 3.502, "triple_zeta": 3.378, "quadruple_zeta": 3.367}, "triple_over_quadruple_in_%": 0.3}], "against_VASP": {"about": "How close VASP's PAW files can come. These are other runs than those above: r²SCAN without spin and with Fermi smearing of 0.3 eV, for the pair and its atoms, so that both codes treat spin and occupations alike. The values are free energies. VASP had its PBE-made files, a cubic box of 11 Å and the stated cutoff. Its error is against PySCF with all electrons, and includes those of its frozen cores, its overlapping spheres, its cutoff and its box, and that of PySCF's basis. The box's reached 3.5% in tests with Cs, at 3 eV. VASP's error is given as a percentage only where the all-electron repulsion is over 3 eV. A null is a run that didn't converge or finish, as VASP's may not where its spheres overlap far.", "values": [{"distance_Å": 1.0, "all_electrons_eV": 170.5, "VASP_eV": {"Sc and Hg at 400 eV": 67.88, "Sc_sv and Hg at 400 eV": 223.2, "Sc_sv_GW and Hg_sv_GW at 900 eV": 193.4}, "error_in_%": {"Sc and Hg at 400 eV": -60.2, "Sc_sv and Hg at 400 eV": 30.9, "Sc_sv_GW and Hg_sv_GW at 900 eV": 13.4}}, {"distance_Å": 1.1, "all_electrons_eV": 111.3, "VASP_eV": {"Sc and Hg at 400 eV": 49.77, "Sc_sv and Hg at 400 eV": 147.2, "Sc_sv_GW and Hg_sv_GW at 900 eV": 123.5}, "error_in_%": {"Sc and Hg at 400 eV": -55.3, "Sc_sv and Hg at 400 eV": 32.3, "Sc_sv_GW and Hg_sv_GW at 900 eV": 11.0}}, {"distance_Å": 1.2, "all_electrons_eV": 73.85, "VASP_eV": {"Sc and Hg at 400 eV": 36.88, "Sc_sv and Hg at 400 eV": 96.24, "Sc_sv_GW and Hg_sv_GW at 900 eV": 80.01}, "error_in_%": {"Sc and Hg at 400 eV": -50.1, "Sc_sv and Hg at 400 eV": 30.3, "Sc_sv_GW and Hg_sv_GW at 900 eV": 8.3}}, {"distance_Å": 1.3, "all_electrons_eV": 49.67, "VASP_eV": {"Sc and Hg at 400 eV": 27.58, "Sc_sv and Hg at 400 eV": 62.69, "Sc_sv_GW and Hg_sv_GW at 900 eV": 52.44}, "error_in_%": {"Sc and Hg at 400 eV": -44.5, "Sc_sv and Hg at 400 eV": 26.2, "Sc_sv_GW and Hg_sv_GW at 900 eV": 5.6}}, {"distance_Å": 1.4, "all_electrons_eV": 33.78, "VASP_eV": {"Sc and Hg at 400 eV": 20.83, "Sc_sv and Hg at 400 eV": 40.94, "Sc_sv_GW and Hg_sv_GW at 900 eV": 34.81}, "error_in_%": {"Sc and Hg at 400 eV": -38.3, "Sc_sv and Hg at 400 eV": 21.2, "Sc_sv_GW and Hg_sv_GW at 900 eV": 3.0}}, {"distance_Å": 1.5, "all_electrons_eV": 23.16, "VASP_eV": {"Sc and Hg at 400 eV": 15.87, "Sc_sv and Hg at 400 eV": 26.96, "Sc_sv_GW and Hg_sv_GW at 900 eV": 23.46}, "error_in_%": {"Sc and Hg at 400 eV": -31.5, "Sc_sv and Hg at 400 eV": 16.4, "Sc_sv_GW and Hg_sv_GW at 900 eV": 1.3}}, {"distance_Å": 1.6, "all_electrons_eV": 15.93, "VASP_eV": {"Sc and Hg at 400 eV": 12.07, "Sc_sv and Hg at 400 eV": 17.98, "Sc_sv_GW and Hg_sv_GW at 900 eV": 16.03}, "error_in_%": {"Sc and Hg at 400 eV": -24.2, "Sc_sv and Hg at 400 eV": 12.9, "Sc_sv_GW and Hg_sv_GW at 900 eV": 0.6}}, {"distance_Å": 1.8, "all_electrons_eV": 7.492, "VASP_eV": {"Sc and Hg at 400 eV": 6.579, "Sc_sv and Hg at 400 eV": 8.222, "Sc_sv_GW and Hg_sv_GW at 900 eV": 7.535}, "error_in_%": {"Sc and Hg at 400 eV": -12.2, "Sc_sv and Hg at 400 eV": 9.7, "Sc_sv_GW and Hg_sv_GW at 900 eV": 0.6}}, {"distance_Å": 2.0, "all_electrons_eV": 3.373, "VASP_eV": {"Sc and Hg at 400 eV": 3.19, "Sc_sv and Hg at 400 eV": 3.684, "Sc_sv_GW and Hg_sv_GW at 900 eV": 3.408}, "error_in_%": {"Sc and Hg at 400 eV": -5.4, "Sc_sv and Hg at 400 eV": 9.2, "Sc_sv_GW and Hg_sv_GW at 900 eV": 1.0}}, {"distance_Å": 2.2, "all_electrons_eV": 1.354, "VASP_eV": {"Sc and Hg at 400 eV": 1.322, "Sc_sv and Hg at 400 eV": 1.502, "Sc_sv_GW and Hg_sv_GW at 900 eV": 1.388}}]}, "run_times": ["a free atom's levels in PySCF, in r²SCAN and then Hartree–Fock, to choose its frozen core, 2 runs (1 atoms): 8 to 15 s each on 16 vCPUs (AMD EPYC).", "all-electron runs of a free atom in PySCF: a search of its configurations in r²SCAN, and then LDA, PBE0, ωB97M-V, Hartree–Fock, MP2 and CCSD(T), 2 runs (1 atoms): 48 to 60 s each on 16 vCPUs (AMD EPYC, Intel Xeon).", "all-electron runs of the pair at each distance in PySCF: a search of its configurations in r²SCAN, and then LDA, PBE0, ωB97M-V, Hartree–Fock, MP2 and CCSD(T) (2 atoms): 10,662 s on 32 vCPUs (AMD EPYC).", "a search of the pair's configurations, in all-electron Hartree–Fock in PySCF (2 atoms): 5,288 s on 32 vCPUs (AMD EPYC).", "all-electron runs of a free atom in PySCF, from each high-spin filling of its s and d orbitals: r²SCAN, LDA, PBE0, ωB97M-V, Hartree–Fock, MP2 and CCSD(T) (1 atoms): 57 s on 16 vCPUs (AMD EPYC).", "all-electron r²SCAN single points without spin in PySCF, of the pair and its atoms (2 atoms): 452 s on 16 vCPUs (Intel Xeon)."]}